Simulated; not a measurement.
{"formula": "NpMoO4(OH)2", "space_group": "P-1", "property": "Bader charges", "method": {"name": "r²SCAN+U (U = 1 eV on Np and 2.7 eV on Mo), with Bader's analysis of the density", "program": "our DFT code", "known_error": "In our tests on over 100 crystals, our DFT code's and VASP's mean charges of an element differed by 0.01 e in the median, and by about 0.3 e at most, in perchlorates, where our DFT code's match a calculation with all the electrons."}, "notes": ["Sites are numbered by element in the order of the structure's list, and are given only where an element's atoms differ by 0.05 e or more.", "A Bader charge is not an oxidation state: in a salt it's usually smaller, and in an alloy it also counts how the atoms share the space.", "Our own script averages the atoms' charges, and gives any maximum of the density on a bond between two like atoms of a non-metal or metalloid to those atoms.", "The values leave out spin–orbit coupling.", "The remaining notes are on the crystal's structure and ground state.", "The ground state's moments on neptunium are the spins alone, without the orbital moments that spin–orbit coupling brings. The real moments on neptunium, and their order, may be quite different, or they may vanish.", "The gap in r²SCAN+U may be too narrow, but a U on Mo or W can also open a gap in a crystal that is really a metal.", "r²SCAN+U can choose the wrong magnetic order, or give one to a crystal that really has none."], "structure": {"cell": {"a": 4.866, "b": 5.358, "c": 5.685, "alpha": 63.55, "beta": 65.24, "gamma": 62.2}, "sites": [["Np", "1a", 0, 0, 0], ["Mo", "1h", 0.5, 0.5, 0.5], ["O", "2i", 0.1378, 0.4139, 0.7361], ["O", "2i", 0.2357, 0.8781, 0.2577], ["O", "2i", 0.45, 0.7339, 0.7315], ["H", "2i", 0.3403, 0.2947, 0.2623]], "relaxed_in": "r²SCAN+U (U = 1 eV on Np and 2.7 eV on Mo)", "starting_structure": "a calculated one from the Alexandria database"}, "values": {"mean_charges_e": {"Np": 2.79, "Mo": 2.7, "O": -1.12, "H": 0.61}, "charges_of_unlike_sites_e": {"O1": -1.09, "O2": -1.05, "O3": -1.23}, "mean_basin_volumes_Å3": {"Np": 15.6, "Mo": 9.6, "O": 14.0, "H": 2.1}}, "ground_state": {"method": "r²SCAN+U", "program": "our DFT code", "energy_above_hull_meV_per_atom": 91, "magnetic_order": "ferromagnetic"}, "run_times": {"this_property": ["Our DFT code, r²SCAN+U single point with Bader charges (10 atoms, 432 k-points, spin-polarised): 25 s on 16 vCPUs (AMD EPYC)."]}}